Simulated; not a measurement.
{"series": "Exchange of hydroxide, oxide or water for HF, to give Ru(IV) with 2 × fluoride, at a net charge of q", "what_changes": "the net charge q, by protons", "about": "These values are gathered from the members' own records, and the series may have further members that aren't given here. A pair of members is compared in the methods that have both. The methods disagree on it if two put it in opposite orders, each by more than any stated margin, and it's otherwise too close to tell if one is within that margin. Signs are counted likewise. A percentage is null where the mean size is within the margin. Agreement between methods doesn't show that they're right.", "quantities": [{"quantity": "log₁₀ K of exchange, with 12 outer waters", "methods_and_checks": ["Single points in def2-TZVPD and SMD water, with any CCSD(T) in a local approximation (DLPNO) and near its basis limit, on B3LYP-D4's structures and vibrations of the lowest forms that a learned potential proposed, at 25 °C. Any CCSD(T) has ωB97M-V's outer waters. All methods share their arrangements, which scatter by about 6 kJ/mol a solute, so small differences between members may be chance. We found too few measured constants of this sort to check it. As a rough guide, this is the check of our binding constants. Against 553 binding constants that were measured, or follow from measured constants, ωB97M-V's values with 12 outer waters were 2.5 powers of ten off on average (50% of their mean size), with a mean error of +1.8."], "members": [{"member": "q = +2", "note": "[RuF(OH)(H₂O)₄]²⁺ + HF ⇌ [RuF₂(H₂O)₄]²⁺ + H₂O. Its record lists a doubt.", "ωB97M-V": -1.3, "PBE0-D3(BJ)": -1.3, "r²SCAN-D4": -1.4}, {"member": "q = 0", "note": "[RuF(OH)₃(H₂O)₂] + HF ⇌ [RuF₂(OH)₂(H₂O)₂] + H₂O.", "ωB97M-V": 1.0, "PBE0-D3(BJ)": 0.8, "r²SCAN-D4": 0.2}], "agreement": {"margin": 0.5, "all methods": {"on_each_member's_sign": {"agree": 1, "disagree": 0, "too_close_to_tell": 1}, "on_each_pair's_order": {"agree": 1, "disagree": 0}}, "PBE0-D3(BJ) against ωB97M-V": {"on_each_member's_sign": {"agree": 2, "disagree": 0}, "on_each_pair's_order": {"agree": 1, "disagree": 0}, "mean_difference": -0.1, "mean_absolute_difference_as_percent_of_the_mean_size": 8.7, "mean_absolute_difference_in_changes_between_members_as_percent_of_their_mean_size": 8.7}, "r²SCAN-D4 against ωB97M-V": {"on_each_member's_sign": {"agree": 1, "disagree": 0, "too_close_to_tell": 1}, "on_each_pair's_order": {"agree": 1, "disagree": 0}, "mean_difference": -0.45, "mean_absolute_difference_as_percent_of_the_mean_size": 39.1, "mean_absolute_difference_in_changes_between_members_as_percent_of_their_mean_size": 30.4}}}, {"quantity": "log₁₀ K of exchange, with no outer waters", "methods_and_checks": ["Single points in def2-TZVPD and SMD water, with any CCSD(T) in a local approximation (DLPNO) and near its basis limit, on B3LYP-D4's structures and vibrations of the lowest forms that a learned potential proposed, at 25 °C. Each species' form was chosen by ωB97M-V, allowing for outer waters, and so needn't be its lowest without them, or in another method. We found too few measured constants of this sort to check it. As a rough guide, this is the check of our binding constants. Against 553 binding constants that were measured, or follow from measured constants, ωB97M-V's values with no outer waters were 9.3 powers of ten off on average (185% of their mean size), with a mean error of +9.3."], "members": [{"member": "q = +2", "note": "[RuF(OH)(H₂O)₄]²⁺ + HF ⇌ [RuF₂(H₂O)₄]²⁺ + H₂O. Its record lists a doubt.", "ωB97M-V": 0.6, "PBE0-D3(BJ)": 0.1, "r²SCAN-D4": 1.0, "LC-ωPBE-D3(BJ)": 1.3}, {"member": "q = 0", "note": "[RuF(OH)₃(H₂O)₂] + HF ⇌ [RuF₂(OH)₂(H₂O)₂] + H₂O.", "ωB97M-V": 4.3, "PBE0-D3(BJ)": 4.0, "r²SCAN-D4": 4.7, "LC-ωPBE-D3(BJ)": 4.8}], "agreement": {"margin": 0.5, "all methods": {"on_each_member's_sign": {"agree": 1, "disagree": 0, "too_close_to_tell": 1}, "on_each_pair's_order": {"agree": 1, "disagree": 0}}, "PBE0-D3(BJ) against ωB97M-V": {"on_each_member's_sign": {"agree": 1, "disagree": 0, "too_close_to_tell": 1}, "on_each_pair's_order": {"agree": 1, "disagree": 0}, "mean_difference": -0.4, "mean_absolute_difference_as_percent_of_the_mean_size": 16.3, "mean_absolute_difference_in_changes_between_members_as_percent_of_their_mean_size": 5.4}, "r²SCAN-D4 against ωB97M-V": {"on_each_member's_sign": {"agree": 2, "disagree": 0}, "on_each_pair's_order": {"agree": 1, "disagree": 0}, "mean_difference": 0.4, "mean_absolute_difference_as_percent_of_the_mean_size": 16.3, "mean_absolute_difference_in_changes_between_members_as_percent_of_their_mean_size": 0.0}, "LC-ωPBE-D3(BJ) against ωB97M-V": {"on_each_member's_sign": {"agree": 2, "disagree": 0}, "on_each_pair's_order": {"agree": 1, "disagree": 0}, "mean_difference": 0.6, "mean_absolute_difference_as_percent_of_the_mean_size": 24.5, "mean_absolute_difference_in_changes_between_members_as_percent_of_their_mean_size": 5.4}}}, {"quantity": "the product's shortest bond from the centre to that ligand, in Å", "methods_and_checks": ["B3LYP-D4 in C-PCM water, with no outer waters. Each species' form was chosen by ωB97M-V, allowing for outer waters, and so needn't be its lowest without them, or in another method."], "members": [{"member": "q = +2", "note": "In [RuF₂(H₂O)₄]²⁺.", "B3LYP-D4": 1.86}, {"member": "q = 0", "note": "In [RuF₂(OH)₂(H₂O)₂].", "B3LYP-D4": 1.915}]}]}